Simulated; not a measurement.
{"formula": "KMgH9C2O10", "space_group": "P-1", "property": "infrared spectrum", "method": {"name": "r²SCAN, from the harmonic vibrations at Γ and the Born charges", "program": "dft", "known_error": "In our tests of r²SCAN on 200 measured infrared and Raman lines of 41 crystals, half of the frequencies were within 1.6% and nine in ten within 7%, soft ones worst, but no intensity was compared with a measurement."}, "notes": ["By symmetry, the optical modes are 30Ag, seen in Raman spectra alone; and 36Au, seen in infrared spectra alone.", "Only a few kinds of bond are examined in naming a mode's motion, so it may also stretch others.", "The lines are at their harmonic, transverse frequencies, and a negative one is imaginary. Stability away from Γ wasn't calculated. Intensities are areas, averaged over directions and for a mole of the formula as it's written. A relative one has the largest as 100, and is null where symmetry forbids the line. Only the main shares of the kinetic energy are given.", "The remaining notes are on the crystal's structure and ground state.", "The gap in r²SCAN is typically 20 to 30% too narrow, by our tests."], "caution": "Some of these results are doubtful; see the notes after them.", "values": {"infrared_active_lines": 36, "strongest_line_cm-1": null, "as_calculated_for_the_unstable_structure": {"strongest_line_cm-1": null, "its_intensity_km_per_mol": null, "total_intensity_km_per_mol": 28306, "highest_polar_longitudinal_frequency_cm-1": 3573, "lines": [{"frequency_cm-1": -508, "symmetry": "Au", "relative_intensity": 100, "raman_active": false, "kinetic_energy": "H 72%"}, {"frequency_cm-1": 75, "symmetry": "Ag", "relative_intensity": null, "raman_active": true, "kinetic_energy": "O 82%"}, {"frequency_cm-1": 76, "symmetry": "Au", "relative_intensity": 0, "raman_active": false, "kinetic_energy": "K 80%, O 16%"}, {"frequency_cm-1": 96, "symmetry": "Au", "relative_intensity": 0, "raman_active": false, "kinetic_energy": "K 77%, O 19%"}, {"frequency_cm-1": 126, "symmetry": "Ag", "relative_intensity": null, "raman_active": true, "kinetic_energy": "O 95%"}, {"frequency_cm-1": 126, "symmetry": "Au", "relative_intensity": 0, "raman_active": false, "kinetic_energy": "O 83%"}, {"frequency_cm-1": 136, "symmetry": "Au", "relative_intensity": 0, "raman_active": false, "kinetic_energy": "O 72%, K 18%"}, {"frequency_cm-1": 140, "symmetry": "Ag", "relative_intensity": null, "raman_active": true, "kinetic_energy": "O 95%"}, {"frequency_cm-1": 146, "symmetry": "Au", "relative_intensity": 1, "raman_active": false, "kinetic_energy": "O 48%, K 41%"}, {"frequency_cm-1": 157, "symmetry": "Ag", "relative_intensity": null, "raman_active": true, "kinetic_energy": "O 95%"}, {"frequency_cm-1": 178, "symmetry": "Au", "relative_intensity": 0, "raman_active": false, "kinetic_energy": "O 88%"}, {"frequency_cm-1": 181, "symmetry": "Au", "relative_intensity": 0, "raman_active": false, "kinetic_energy": "O 68%, K 19%"}, {"frequency_cm-1": 187, "symmetry": "Ag", "relative_intensity": null, "raman_active": true, "kinetic_energy": "O 87%"}, {"frequency_cm-1": 205, "symmetry": "Ag", "relative_intensity": null, "raman_active": true, "kinetic_energy": "O 86%"}, {"frequency_cm-1": 208, "symmetry": "Au", "relative_intensity": 0, "raman_active": false, "kinetic_energy": "O 76%, Mg 17%"}, {"frequency_cm-1": 229, "symmetry": "Au", "relative_intensity": 0, "raman_active": false, "kinetic_energy": "O 82%"}, {"frequency_cm-1": 233, "symmetry": "Au", "relative_intensity": 0, "raman_active": false, "kinetic_energy": "O 63%, Mg 27%"}, {"frequency_cm-1": 234, "symmetry": "Ag", "relative_intensity": null, "raman_active": true, "kinetic_energy": "O 95%"}, {"frequency_cm-1": 263, "symmetry": "Ag", "relative_intensity": null, "raman_active": true, "kinetic_energy": "O 85%"}, {"frequency_cm-1": 268, "symmetry": "Au", "relative_intensity": 2, "raman_active": false, "kinetic_energy": "O 82%"}, {"frequency_cm-1": 285, "symmetry": "Ag", "relative_intensity": null, "raman_active": true, "kinetic_energy": "O 88%"}, {"frequency_cm-1": 321, "symmetry": "Ag", "relative_intensity": null, "raman_active": true, "kinetic_energy": "O 92%"}, {"frequency_cm-1": 352, "symmetry": "Au", "relative_intensity": 10, "raman_active": false, "kinetic_energy": "O 77%"}, {"frequency_cm-1": 363, "symmetry": "Au", "relative_intensity": 4, "raman_active": false, "kinetic_energy": "Mg 69%, O 20%"}, {"frequency_cm-1": 382, "symmetry": "Ag", "relative_intensity": null, "raman_active": true, "kinetic_energy": "O 90%"}, {"frequency_cm-1": 420, "symmetry": "Au", "relative_intensity": 2, "raman_active": false, "kinetic_energy": "Mg 53%, O 44%"}, {"frequency_cm-1": 448, "symmetry": "Ag", "relative_intensity": null, "raman_active": true, "kinetic_energy": "O 87%"}, {"frequency_cm-1": 465, "symmetry": "Au", "relative_intensity": 1, "raman_active": false, "kinetic_energy": "Mg 48%, O 47%"}, {"frequency_cm-1": 616, "symmetry": "Ag", "relative_intensity": null, "raman_active": true, "kinetic_energy": "H 96%"}, {"frequency_cm-1": 622, "symmetry": "Au", "relative_intensity": 9, "raman_active": false, "kinetic_energy": "H 95%"}, {"frequency_cm-1": 686, "symmetry": "Au", "relative_intensity": 2, "raman_active": false, "kinetic_energy": "H 53%, O 45%"}, {"frequency_cm-1": 691, "symmetry": "Au", "relative_intensity": 4, "raman_active": false, "kinetic_energy": "O 77%"}, {"frequency_cm-1": 693, "symmetry": "Ag", "relative_intensity": null, "raman_active": true, "kinetic_energy": "O 82%"}, {"frequency_cm-1": 701, "symmetry": "Au", "relative_intensity": 9, "raman_active": false, "kinetic_energy": "H 50%, O 47%"}, {"frequency_cm-1": 741, "symmetry": "Ag", "relative_intensity": null, "raman_active": true, "kinetic_energy": "H 78%, O 16%"}, {"frequency_cm-1": 775, "symmetry": "Au", "relative_intensity": 0, "raman_active": false, "kinetic_energy": "H 83%"}, {"frequency_cm-1": 796, "symmetry": "Ag", "relative_intensity": null, "raman_active": true, "kinetic_energy": "H 53%, O 44%"}, {"frequency_cm-1": 819, "symmetry": "Ag", "relative_intensity": null, "raman_active": true, "kinetic_energy": "H 52%, C 32%, O 16%"}, {"frequency_cm-1": 832, "symmetry": "Au", "relative_intensity": 4, "raman_active": false, "kinetic_energy": "H 54%, C 33%"}, {"frequency_cm-1": 852, "symmetry": "Ag", "relative_intensity": null, "raman_active": true, "kinetic_energy": "H 95%"}, {"frequency_cm-1": 855, "symmetry": "Au", "relative_intensity": 2, "raman_active": false, "kinetic_energy": "H 57%, C 33%"}, {"frequency_cm-1": 868, "symmetry": "Ag", "relative_intensity": null, "raman_active": true, "kinetic_energy": "H 42%, O 35%, C 23%"}, {"frequency_cm-1": 871, "symmetry": "Au", "relative_intensity": 5, "raman_active": false, "kinetic_energy": "H 78%, O 18%"}, {"frequency_cm-1": 896, "symmetry": "Ag", "relative_intensity": null, "raman_active": true, "kinetic_energy": "H 58%, O 24%, C 18%"}, {"frequency_cm-1": 948, "symmetry": "Au", "relative_intensity": 2, "raman_active": false, "kinetic_energy": "H 86%"}, {"frequency_cm-1": 960, "symmetry": "Ag", "relative_intensity": null, "raman_active": true, "kinetic_energy": "H 87%"}, {"frequency_cm-1": 1075, "symmetry": "Au", "relative_intensity": 0, "raman_active": false, "kinetic_energy": "O 89%"}, {"frequency_cm-1": 1092, "symmetry": "Ag", "relative_intensity": null, "raman_active": true, "kinetic_energy": "O 95%"}, {"frequency_cm-1": 1274, "symmetry": "Au", "relative_intensity": 2, "raman_active": false, "kinetic_energy": "H 95%"}, {"frequency_cm-1": 1420, "symmetry": "Ag", "relative_intensity": null, "raman_active": true, "kinetic_energy": "C 68%, O 29%"}, {"frequency_cm-1": 1487, "symmetry": "Au", "relative_intensity": 23, "raman_active": false, "kinetic_energy": "C 51%, H 25%, O 25%"}, {"frequency_cm-1": 1524, "symmetry": "Ag", "relative_intensity": null, "raman_active": true, "kinetic_energy": "C 71%, O 27%"}, {"frequency_cm-1": 1525, "symmetry": "Au", "relative_intensity": 14, "raman_active": false, "kinetic_energy": "C 57%, H 22%, O 20%"}, {"frequency_cm-1": 1662, "symmetry": "Au", "relative_intensity": 8, "raman_active": false, "kinetic_energy": "H 90%"}, {"frequency_cm-1": 1674, "symmetry": "Ag", "relative_intensity": null, "raman_active": true, "kinetic_energy": "H 92%"}, {"frequency_cm-1": 1677, "symmetry": "Au", "relative_intensity": 2, "raman_active": false, "kinetic_energy": "H 91%"}, {"frequency_cm-1": 1692, "symmetry": "Ag", "relative_intensity": null, "raman_active": true, "kinetic_energy": "H 93%"}, {"frequency_cm-1": 1693, "symmetry": "Au", "relative_intensity": 5, "raman_active": false, "kinetic_energy": "H 75%, C 17%"}, {"frequency_cm-1": 3163, "symmetry": "Ag", "relative_intensity": null, "raman_active": true, "kinetic_energy": "H 94%", "motion": "stretches O–H"}, {"frequency_cm-1": 3172, "symmetry": "Au", "relative_intensity": 73, "raman_active": false, "kinetic_energy": "H 94%", "motion": "stretches O–H"}, {"frequency_cm-1": 3247, "symmetry": "Ag", "relative_intensity": null, "raman_active": true, "kinetic_energy": "H 93%", "motion": "stretches O–H"}, {"frequency_cm-1": 3251, "symmetry": "Au", "relative_intensity": 12, "raman_active": false, "kinetic_energy": "H 94%", "motion": "stretches O–H"}, {"frequency_cm-1": 3314, "symmetry": "Ag", "relative_intensity": null, "raman_active": true, "kinetic_energy": "H 95%", "motion": "stretches O–H"}, {"frequency_cm-1": 3321, "symmetry": "Au", "relative_intensity": 40, "raman_active": false, "kinetic_energy": "H 93%", "motion": "stretches O–H"}, {"frequency_cm-1": 3540, "symmetry": "Ag", "relative_intensity": null, "raman_active": true, "kinetic_energy": "H 94%", "motion": "stretches O–H"}, {"frequency_cm-1": 3544, "symmetry": "Au", "relative_intensity": 22, "raman_active": false, "kinetic_energy": "H 94%", "motion": "stretches O–H"}]}}, "structure": {"cell": {"a": 5.305, "b": 6.669, "c": 6.985, "alpha": 116.32, "beta": 90.55, "gamma": 107.5}, "sites": [["K", "1a", 0, 0, 0], ["Mg", "1h", 0.5, 0.5, 0.5], ["H", "1c", 0, 0.5, 0], ["H", "2i", 0.0034, 0.668, 0.4256], ["H", "2i", 0.195, 0.2061, 0.5991], ["H", "2i", 0.3639, 0.7472, 0.8734], ["H", "2i", 0.4245, 0.9176, 0.7609], ["C", "2i", 0.3722, 0.6938, 0.2024], ["O", "2i", 0.1374, 0.2714, 0.51], ["O", "2i", 0.1983, 0.6721, 0.0524], ["O", "2i", 0.2927, 0.5681, 0.2986], ["O", "2i", 0.3919, 0.1597, 0.7564], ["O", "2i", 0.4629, 0.7847, 0.7682]], "relaxed_in": "r²SCAN", "starting_structure": "a calculated one from the Materials Project"}, "ground_state": {"method": "r²SCAN", "program": "dft", "energy_above_hull_meV_per_atom": 1, "magnetic_order": "none"}, "notes_on_the_results": {"notes": ["The mode at 508i cm⁻¹ would give the strongest line if its frequency were real. No line or strength counts as a value, since the structure is unstable.", "The Born charges, as means over directions and each element's atoms, are 1.23 for K, 2.09 for Mg, 0.67 for H, 2.05 for C and −1.35 for O. A line's dipole needn't follow from the mean Born charges, since their principal values run from 0.16 to 2.64 for H, from 0.32 to 3.03 for C and from −2.56 to −0.58 for O.", "An imaginary frequency means that in r²SCAN the crystal would distort along that vibration. Moving the atoms along the vibration at 508i cm⁻¹ would lower the space group to P1.", "A proton lies in a short hydrogen bond, which harmonic vibrations describe poorly."]}, "run_times": {"this_property": ["r²SCAN DFPT Γ-point phonons, permittivity and Born charges with their ground state (23 atoms, 60 k-points, further k-points of its own for the field's response): 62 s on 16 vCPUs (Intel Xeon)."]}}